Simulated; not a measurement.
{"formula": "CuPN2", "space_group": "I-42d", "property": "surface energy and band edges", "of": {"face": "(1 0 2)", "termination": "N, with Cu2P2N2 at 0.24 Å beneath it as cut"}, "method": {"name": "r²SCAN on a slab, with HSE06 for the band edges that are marked so", "program": "dft", "known_error": "In our tests on ten faces, ionisation energies were on average 0.4 eV off in HSE06 and 0.8 in r²SCAN, and up to 1.1 and 1.7 too low (MgO), and seven faces' affinities 0.3 and 0.4 eV off on average, and up to 0.9 and 1.2; the surface energy is untested."}, "notes": ["The band edges given are the crystal's own.", "Broken P–N bonds may be left dangling, and a face that rebonds can have a far lower energy and other band edges.", "The surface stress is rough: in our test on one face of a metal, it went from 0.8 to 1.9 N/m with the mesh and the thickness.", "The cut breaks 7.6 Cu–N (2.09 Å) and 7.6 P–N (1.65 Å) bonds per nm², for the two new faces together.", "The slab is bare and stoichiometric. A learned potential (PET-OMat) chose its cut and starting positions, from which r²SCAN relaxed it, with its middle held. A reconstruction may have been missed.", "The remaining notes are on the crystal's structure and ground state.", "The gap in r²SCAN is typically 20 to 30% too narrow, by our tests."], "caution": "Some of these results are doubtful; see the notes after them.", "values": {"surface_energy_J_per_m2": 1.64, "ionisation_energy_eV": 5.56, "electron_affinity_eV": 3.43, "ionisation_energy_hse06_eV": 5.97, "electron_affinity_hse06_eV": 2.68, "work_function_eV": 5.52, "gap_at_face_eV": 0.0, "tensile_surface_stress_averaged_over_directions_N_per_m": 0.9, "outer_atoms_move_out_from_slab_middle_A": {"N": 0.27}}, "structure": {"cell": {"a": 4.461, "c": 7.692}, "sites": [["Cu", "4a", 0, 0, 0], ["P", "4b", 0, 0, 0.5], ["N", "8d", 0.3341, 0.25, 0.125]], "relaxed_in": "r²SCAN", "starting_structure": "a calculated one from the Materials Project", "slab": {"atoms": 96, "thickness_A": 17.5, "surface_cell": {"a": 4.46, "b": 11.78, "gamma": 90.0}}}, "ground_state": {"method": "r²SCAN", "program": "dft", "energy_above_hull_meV_per_atom": 16, "magnetic_order": "none"}, "notes_on_the_results": {"notes": ["Relaxing moves Cu atoms by up to 1.1 Å, so the values are of a face that has rearranged, and may no longer end as it was cut.", "The face has states of its own at the Fermi level. Moments or a larger reconstruction could open a gap and lower the energy.", "HSE06 was run on a mesh that is coarse for a slab with no gap, so its band edges are less sure.", "HSE06 changes the step in potential across the face by 0.7 eV, far more than usual, so its band edges are less sure."]}, "run_times": {"this_property": ["The learned potential PET-OMat, first guess at the structure, which DFT may not use (8 atoms): 11 s on 4 vCPUs (Intel Xeon).", "The learned potential PET-OMat, screening and relaxations of candidate slabs, 4 runs (at most 128 atoms): from 45 s (1 face) to 9.3 min (13 faces) on 16 vCPUs, summing to 15 min.", "r²SCAN single point, 15 runs: from 28 s (48 atoms, 15 k-points, cell with vacuum) to 11 min (80 atoms, 77 k-points, cell with vacuum) on 16 vCPUs (AMD EPYC), summing to 46 min.", "r²SCAN single point, 8 runs: from 7 s (8 atoms, 200 k-points) to 2.7 min (8 atoms, 2,431 k-points) on 4 vCPUs, summing to 8.1 min.", "r²SCAN relaxation in a fixed cell, 8 runs (cell with vacuum): from 1.8 min (32 atoms, 16 k-points, 6 steps) to 45 min (96 atoms, 36 k-points, 8 steps) on 16 vCPUs, summing to 2.0 h.", "HSE06 single point with band energies (8 atoms, 5×5×5 k-mesh, bands at 2 k-points): 40 s on 16 vCPUs (Intel Xeon).", "r²SCAN single point with band energies (8 atoms, 5×5×5 k-mesh, bands at 1 k-point): 2 s on 4 vCPUs (AMD EPYC).", "r²SCAN single point with band energies, 2 runs (cell with vacuum): 2.1 min (48 atoms, 25 k-points, bands at 38 k-points) and 11 min (96 atoms, 65 k-points, bands at 21 k-points) on 16 vCPUs (AMD EPYC).", "HSE06 single point, 3 runs (cell with vacuum): from 1.7 min (32 atoms, 9 k-points) to 3.6 h (64 atoms, 10 k-points) on 16 vCPUs (AMD EPYC), summing to 4.4 h.", "Together these used 122 vCPU-hours.", "These runs were for 5 cuts of its faces together."]}}